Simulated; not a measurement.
{"formula": "Ag4PuF10", "space_group": "I4/m", "property": "orbital make-up of the electronic states", "method": {"name": "r²SCAN+U (U = 1 eV on Pu), with Löwdin's projections of the states", "program": "dft", "known_error": "We haven't tested it with a U on an f shell, and without a U another choice of orbitals often changes a share by 10 to 60% of itself, and typically moves a centre by 0.1 eV, or by 0.3 for an early metal's d and 0.7 for a metal's p."}, "notes": ["The DFT code projects the states on free atoms' orbitals, made orthogonal by Löwdin's method, and our own script averages over energy, so counts and shares are approximate.", "A shell's centre is the mean energy of the middle 80% of its filled states, over all its element's atoms, and its marks are the means around their 10% and 90% points. Its count includes its share of the bonds, so a formally empty shell has one too.", "What a shell has below the lowest energy that is counted, as in the 2s bands of N, O and F, is left out, so its count can be short.", "Energies are from the Fermi level, and states are counted down to −12 eV. A shell may have gaps between its marks, so its centre is a mean and needn't be a level. Weight in a distant band can pull a mark far out, and the centre too.", "The U lowers the filled states of the shell that it acts on and raises the empty ones, so these figures depend on its size.", "In reality the 5f states of Pu are much changed by spin–orbit coupling and by correlation, which are left out, so their figures are only a rough guide.", "Densities of states are of both spins, and are converged to about 5%, except beside narrow peaks and in dips. Those at the Fermi level are averaged over about 0.1 eV, so beside a steep edge they take in its tail.", "The rest of the states lies in shells that aren't named, such as most elements' outer s, or in no orbital, as between the atoms. Most metals' empty p shells aren't projected on, so their neighbours' counts and shares take in part of that weight.", "The d shell of Pu is wide enough to take in part of the neighbours' states, so its weight in the filled states and at the Fermi level can be too high.", "The remaining notes are on the crystal's structure and ground state.", "r²SCAN+U can choose the wrong magnetic order, or give one to a crystal that really has none."], "caution": "The crystal's structure or ground state is in some doubt; see the notes after the results.", "values": {"filled_shells": {"Ag 4d": {"electrons_per_atom": 9.6, "centre_eV": -1.74, "lower_mark_eV": -4.2, "upper_mark_eV": -0.7}, "Pu 6d": {"electrons_per_atom": 1.1, "centre_eV": -4.86, "lower_mark_eV": -5.5, "upper_mark_eV": -2.6}, "Pu 5f": {"electrons_per_atom": 4.6, "centre_eV": -1.94, "lower_mark_eV": -4.4, "upper_mark_eV": -1.0}, "F 2p": {"electrons_per_atom": 5.6, "centre_eV": -3.88, "lower_mark_eV": -5.2, "upper_mark_eV": -1.7}}, "states_at_the_fermi_level_per_eV_per_atom": 0.47, "mean_states_per_eV_per_atom_in_ranges_from_the_fermi_level": {"−1.5 to 0 eV": 1.05, "−0.3 to 0 eV": 0.23, "0 to 0.3 eV": 0.45, "0 to 1.5 eV": 0.089}, "shares_at_the_fermi_level_percent": {"Ag 4d": 67, "F 2p": 30, "Pu 5f": 1, "the rest": 1}, "states_at_the_fermi_level_per_eV_per_atom_of_its_element": {"Ag 4d": 1.18, "Pu 6d": 0.02, "Pu 5f": 0.11, "F 2p": 0.21}}, "structure": {"cell": {"a": 8.748, "c": 5.511}, "sites": [["Ag", "8h", 0.1935, 0.411, 0], ["Pu", "2a", 0, 0, 0], ["F", "4d", 0, 0.5, 0.25], ["F", "16i", 0.1171, 0.1726, 0.2412]], "relaxed_in": "r²SCAN+U (U = 1 eV on Pu)", "starting_structure": "a calculated one from the Alexandria database"}, "ground_state": {"method": "r²SCAN+U", "program": "dft", "energy_above_hull_meV_per_atom": 23, "magnetic_order": "ferrimagnetic"}, "notes_on_the_results": {"notes": ["Within 1.5 eV of the Fermi level the density of states, per eV and atom and averaged over about 0.1 eV, is highest (1.80) at −1.40 eV. It stays above half of that from −2.08 to −0.58 eV, which reaches beyond those 1.5 eV. Unaveraged, it is under 0.002, as in a gap or a very light band, from about +0.27 to +1.52 eV.", "The remaining notes are on the crystal's structure and ground state.", "The ground state's moments on plutonium are the spins alone, without the orbital moments that spin–orbit coupling brings. The real moments on plutonium, and their order, may be quite different, or they may vanish.", "An order of the f orbitals strains the crystal by up to 0.3% and shifts atoms by up to 0.02 Å, which is averaged out in the structure that is given.", "The electrons with a U may settle in several states, and this is the lowest that a search found in this cell.", "The ground state's Fermi level lies about 0.3 eV below a gap of about 1.3 eV, with 2 holes between them for every 15 atoms.", "The crystal comes out as a metal with its U, which suits insulators: a U favours moments, and an order of charges or orbitals that would open a gap can be missed."]}, "run_times": {"this_property": ["r²SCAN+U single point with density of states (15 atoms, 8×8×8 k-mesh, 14×14×14 k-mesh for the density of states, spin-polarised): 5.4 min on 16 vCPUs (Intel Xeon)."]}}